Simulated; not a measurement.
{"fragment": "cyclo[CH2CH2CH2CH2CH]", "formula": "C5H9", "face": "Ni₂Al₃(10-11)", "about": "Part of a network of reactions for the thermal atomic layer deposition of Ni2Al3 on itself. The slab was cut from the crystal at rev-vdW-DF2's lattice (a = 4.023, c = 4.895 Å), and is 8.5 Å thick, with its lowest 56% of atoms held and Al outermost. In rev-vdW-DF2 it had the lowest surface energy of 27 endings of 9 low-index faces that aren't polar, each in its smallest cell, at chemical potentials midway between those of the film's equilibria with its two neighbouring solids. In rev-vdW-DF2's tests of this slab with Cl, CO and an adatom, a finer k-mesh than the energies' moved an energy of adsorption by up to 0.01 eV (0.9%), a wider cell (where the site was the same) by 0.01 eV (0.9%), and more held layers by 0.04 eV (2.9%), where the percentages are of those energies' mean size.", "method": "Plane-wave PAW DFT. rev-vdW-DF2 made the structures and vibrations, from starts that learned potentials proposed, and r²SCAN+rVV10, optB88-vdW and RPBE are single points on those structures. optB88-vdW is close kin to rev-vdW-DF2, so their agreement shows little, and RPBE has no dispersion, so it binds large fragments too weakly. A star marks what is adsorbed. Each fragment is alone in its cell on a clean face, where a film that grows is crowded and rough. Energies are electronic, with no zero-point energy unless they say so. The slab is Al60Ni30, with its lowest 50 atoms held, in a cell of 1.21 nm² by 27.5 Å, with a dipole correction. Its k-mesh is 2×2 shifted for structures and 3×3 for energies, which are extrapolated from a Gaussian smearing of 0.2 eV. Each energy had a search for lower electronic states. rev-vdW-DF2's also tested for a magnet, and the other methods have spin only where it found one. Free molecules and solids were relaxed in rev-vdW-DF2 too, in cells and meshes of their own, and each method has one cutoff for them and the slab. Atoms count as bonded within 1.22 times the sum of their covalent radii plus 0.1 Å, and hollows of different stacking aren't told apart. Wavenumbers are with the slab held still, so by the reduced mass the stretch of a bond to one of its atoms is too low, by up to about half where that atom is much the lighter.", "search": "The learned potential PET-MAD relaxed 112 starts, which were made by docking it at random sites. It then tried 96 changes to the lowest. Another learned potential relaxed 144 more starts. DFT relaxed 5 of the proposed structures.", "known_errors": ["Against 9 binding energies of H, O and small molecules on Ru, Rh and Ir, derived from measurements, the mean absolute error was 0.33 eV (29% of the mean size) in rev-vdW-DF2, 0.49 (43%) in r²SCAN+rVV10, 0.33 (29%) in optB88-vdW and 0.29 (25%) in RPBE. In rev-vdW-DF2, all of them were too strong. RPBE's error is mostly that of NH₃ and two alkanes, which it binds too weakly or not at all. In rev-vdW-DF2, 7 differences between them of over 0.2 eV (0.61 on average) were 25% off, and 100% had the right sign. So rev-vdW-DF2 missed our pass mark (0.2 eV and 25%, with differences under 50% off and 85% right in sign). Trends between faces are barely tested. No measured case had a halogen, a precursor or a large ligand, or was on Mo or a compound.", "A random 75 early fragments were searched again, about three times as hard and from another seed. In rev-vdW-DF2 that found a state over 0.1 eV lower (3% of a mean formation energy) in 6 of them, by at most 0.8 eV. The larger ones among them had had about 50 to 65 starts on PET-MAD, where later ones have 112."], "first_starts_that_became_something_else_on_PET-MAD": {"cyclo[CH2CH2CH2CHCH]* + H*": 1}, "formation_energy_eV": {"reaction": "5 CH4(g) → cyclo[CH2CH2CH2CH2CH]* + 5.5 H2(g)", "rev-vdW-DF2": 2.99, "r²SCAN+rVV10": 3.46, "optB88-vdW": 2.93, "RPBE": 4.39, "range": "1.46 eV, 42% of their mean size (0.53 eV without RPBE)", "signs": "agree"}, "in_rev-vdW-DF2": {"bonded": "C to 1 Al", "bonds_to_the_slab_Å": {"C1–Al(s)": [2.03]}, "own_bonds_Å": {"C1–C3": 1.54, "C3–C6": 1.53, "C6–C9": 1.53, "C1–C12": 1.55, "C9–C12": 1.54}, "bader_charge_e": -0.79, "bader_charges_e": {"C1": -0.59, "C3": 0.03, "C6": 0.04, "C9": 0.04, "C12": 0.03}, "work_function_eV": {"clean": 3.87, "with_it": 3.66}, "largest_move_of_a_slab_atom_Å": 0.34, "poses_and_their_eV_above_it_on_the_structures_mesh": [["C to 1 Al", 0.0], ["C to 1 Al", 0.07]], "structure_Å": "C1 0.00 0.00 2.28; H2 0.59 0.82 2.71; C3 -1.44 0.11 2.82; H4 -1.76 1.15 2.98; H5 -2.19 -0.32 2.10; C6 -1.47 -0.76 4.08; H7 -1.00 -0.21 4.91; H8 -2.48 -1.04 4.39; C9 -0.60 -1.96 3.68; H10 -0.24 -2.55 4.53; H11 -1.20 -2.64 3.04; C12 0.54 -1.34 2.84; H13 1.45 -1.19 3.44; H14 0.86 -2.07 2.05; Al(s) 0.16 0.24 0.26"}, "run_times": ["a search for a fragment's poses with the learned potential PET-MAD (104 atoms): 792 s on 16 vCPUs (AMD EPYC).", "relaxations with a learned potential, and not DFT (104 atoms): 16 s on one shared H100.", "rev-vdW-DF2 relaxation of a slab, 6 runs (90 to 104 atoms): 31 to 514 s each on 16 vCPUs (AMD EPYC, Intel Xeon).", "rev-vdW-DF2 single point on a slab, with a search for lower electronic states, 3 runs (90 to 104 atoms): 22 to 640 s each on 16 vCPUs (AMD EPYC, Intel Xeon).", "r²SCAN+rVV10 single point on a slab, with a search for lower electronic states, 2 runs (90 to 104 atoms): 209 to 321 s each on 16 vCPUs (Intel Xeon).", "optB88-vdW single point on a slab, with a search for lower electronic states, 2 runs (90 to 104 atoms): 116 to 123 s each on 16 vCPUs (Intel Xeon).", "RPBE single point on a slab, with a search for lower electronic states, 2 runs (90 to 104 atoms): 103 to 205 s each on 16 vCPUs (Intel Xeon).", "rev-vdW-DF2 force constants of an adsorbate by finite differences in the DFT code, 3 runs (104 atoms): 388 to 542 s each on 16 vCPUs (AMD EPYC)."]}